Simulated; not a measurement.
{"formula": "Bi3TaO7", "space_group": "P-1", "property": "point defect", "of": {"defect": "Ta on Bi's site", "site": ["Bi", "2i", 0.4866, 0.0135, 0.7562]}, "method": {"name": "r²SCAN supercell at one k-point, searched from several starting structures in PBEsol, relaxed in VASP, given its energies by single points in our DFT code, corrected for its size, and set against HSE06's band edges", "program": "VASP 6.6.1 for the supercells' structures, with our DFT code for their energies, our DFT code for the band edges and the permittivity, and pydefect 0.10.1 for the correction", "known_error": "This sort of defect wasn't checked systematically, but donors' levels deeper than 0.1 eV were 0.4 eV from measured ones on average, and anion vacancies' 0.6 eV; formation energies were 0.5 eV off for Schottky and Frenkel pairs, nearly all in halides, and a like calculation of neutral oxygen vacancies was 0.8 eV off. All those tests but the oxygen vacancies' had VASP's energies for the supercells, and not our DFT code's. The cells weren't relaxed again in our DFT code, which would usually change the energies only slightly."}, "notes": ["Each charge's spin was chosen at a k-point that splits degenerate levels, and in PBEsol unless another came close there, so a higher one may be the true one. Only the nearest neighbours are listed, so longer bonds may be left out. In such a compound of Bi and Ta, HSE06's gap may be too wide as well as too narrow, and the levels' depths err with it. The edges' error also passes into the formation energies of charged states, and of those with a shallow or localised carrier.", "The remaining notes are on the crystal's structure and ground state.", "With spin–orbit coupling a gap in r²SCAN is usually too narrow, so it needn't be nearer the real one than the gap without."], "caution": "Some of these results are doubtful; see the notes after them.", "values": {"host_band_gap_eV": 3.73, "stable_charges": null, "transition_levels": [{"charges": "+2/+1", "above_valence_band_eV": null, "below_conduction_band_eV": null}], "formation_energy_with_fermi_level_at_valence_band_top_eV": {"+2": -3.28, "+1": null}, "formation_energy_with_fermi_level_in_mid_gap_eV": 0.45, "growth_for_these_energies": {"favours_the_defect": "most", "chemical_potentials_from_elements_at_0_K_eV": {"Ta": -5.96, "Bi": 0.0}, "in_equilibrium_with": ["elemental Bi", "solid Bi₄Ta₂O₁₁ from the Materials Project"]}, "opposite_growth": {"chemical_potentials_from_elements_at_0_K_eV": {"Ta": -8.7, "Bi": -1.56}, "in_equilibrium_with": ["O₂ gas at 1000 K and 1 bar", "solid Bi₂O₃ from the Materials Project"], "adds_to_formation_energy_eV": 1.18}, "unpaired_electrons": {"+2": 0, "+1": 1}}, "structure": {"cell": {"a": 6.668, "b": 6.979, "c": 7.626, "alpha": 73.2, "beta": 88.99, "gamma": 75.71}, "sites": [["Bi", "2i", 0.2596, 0.4903, 0.3798], ["Bi", "2i", 0.267, 0.5361, 0.8718], ["Bi", "2i", 0.4866, 0.0135, 0.7562], ["Ta", "1a", 0, 0, 0], ["Ta", "1b", 0, 0, 0.5], ["O", "2i", 0.0894, 0.9333, 0.7672], ["O", "2i", 0.1055, 0.6987, 0.1249], ["O", "2i", 0.1008, 0.6979, 0.5294], ["O", "2i", 0.2748, 0.0418, 0.4347], ["O", "2i", 0.2743, 0.0522, 0.0319], ["O", "2i", 0.4734, 0.3346, 0.1298], ["O", "2i", 0.4743, 0.3807, 0.689]], "relaxed_in": "r²SCAN", "starting_structure": "a guess, made by putting other elements into another crystal's structure, and relaxing or resizing it with learned potentials"}, "ground_state": {"method": "r²SCAN", "program": "our DFT code", "energy_above_hull_meV_per_atom": 0, "magnetic_order": "none"}, "notes_on_the_results": {"notes": ["Charges from +2 to 0 were calculated, in a supercell of 66 atoms whose images lie 10.0 Å apart. There, at one mean-value k-point, away from Γ, VASP relaxed 13 defect structures with PBEsol, and then, with r²SCAN, the best at each charge that the defect held. A relaxation stops, often at its first step in the second functional, once it is predicted to gain under 4 meV more in the first or 8 meV in the second, and that gain is counted. One that runs out of steps may have up to 50 meV left. The size correction (after Kumagai and Oba) uses a static permittivity of 40 to 120 by axis. Of three sites it is on the one that is lowest at a charge of +2, by 0.31 and 1.82 eV in PBEsol. Its other charges were started only there, and on another site its levels may differ.", "Aligned by the mean electrostatic potential, HSE06's valence-band top lies 0.49 eV below r²SCAN's, and its conduction-band bottom 0.25 eV above r²SCAN's, whose gap is 2.98 eV with the supercell's settings. These values leave out spin–orbit coupling, which narrows the ground state's gap by 0.37 eV. Unless it is said below, a deep level stays put while those edges move, so its depth changes by that edge's shift.", "The formation energies and levels are from single points in our DFT code with r²SCAN, at the same k-point, on the structures that VASP relaxed: the perfect cell's and the defect's at charges of +2 and 0, and also as the trapped electron distorts it. The elements' energies are our DFT code's too, as the chemical potentials are. The structures, the spins, the orbitals that decide which states count and the relaxation that follows a capture are VASP's. So are r²SCAN's own gap and band edges above.", "At a charge of +2, it has 6 O at 1.87 to 2.31 Å, where Bi had 5 O at 2.16 to 2.56 Å, and one O atom has moved 1.0 Å towards the defect's site. At a charge of 0, it has 6 O at 1.90 to 2.11 Å, where Bi had 5 O at 2.16 to 2.56 Å, and one O atom has moved 1.0 Å towards the defect's site.", "The following capture's numbers are only for information, and aren't settled, since the energy of one of its two charges isn't. At a charge of +1 the defect can capture a hole from the valence-band top, which frees 3.33 eV. The atoms then move, by 5.8 amu^½ Å in mass-weighted distance, and give 0.91 eV to phonons, so the emission peaks at 2.42 eV. Of that relaxation, 0.26 eV is the correction for the cell's size, mostly for the ions' polarisation beyond it. The motion and its forces are only those within the cell. By the forces that set off that motion, the phonons' mean energy is 43 meV, and so the Huang–Rhys factor is 21. That makes the band 0.47 eV wide at half its height in the cold, and 0.56 eV at 300 K. The two states' parabolas cross 1.6 eV up, which is the classical barrier to capture without light. Any error in HSE06's gap passes into these energies. This capture is at the level (+2/+1), 3.33 eV above the valence-band top and 0.40 eV below the conduction-band bottom. That isn't among the levels above, since the state at a charge of +1 misses being stable by 0.14 eV where it comes nearest. In that state the electron traps itself. 52% of its orbital is on one Bi, with 7% on one O nearby. The Bi's 4 bonds to O, of 2.18 to 2.51 Å, lengthen by between 0.05 and 0.57 Å. The Bi moves 0.33 Å relative to those neighbours.", "Where Ta has a partly filled d or f shell, its levels are less sure, since r²SCAN misplaces such a shell. No run was made at a negative charge, since the search stops where PBEsol shows no level of the defect's own for more electrons, so such a state isn't ruled out.", "The charge +1 misses being stable by 0.14 eV. But its electron is taken to move with the conduction-band bottom from r²SCAN to HSE06, which adds 0.25 eV, while those at 0 aren't, in much the same structure. So it may be stable, and its energy and levels aren't settled. Whether a charge more negative than +1 is stable isn't known, since that turns on an energy that this method can't give.", "These numbers aren't settled, and are only for information. The charges that came out stable are +2 and 0. With the Fermi level at the valence-band top, the formation energy came out at 0.05 eV at a charge of +1 and 3.10 eV at 0. A localised carrier's energy is from an orbital of the distorted cell without it, and moves with its band edge from r²SCAN to HSE06. Counted from the valence-band top, the runs put the level (+2/0) at 3.19 eV.", "O₂ is taken as no richer than at 1000 K and 1 bar, and all else is at 0 K. With the Fermi level less than 1.64 eV above the valence-band top its energy is below zero, so it would form until it had pushed the Fermi level back.", "The remaining notes are on the crystal's structure and ground state.", "Learned potentials relaxed some other structures of this formula and put them higher, and DFT didn't calculate them, so one may still be lower.", "Without spin–orbit coupling, a wide gap in r²SCAN of an oxide of Bi is typically within about 10% of the measured edge of absorption."]}, "run_times": {"this_property": ["Our DFT code, r²SCAN single point, 5 runs: from 17 s (66 atoms, 1 k-point) to 56 s (66 atoms, 1 k-point, charged cell) on 4 vCPUs, summing to 3.3 min.", "Our DFT code, HSE06 single point with band energies (22 atoms, 18 k-points, bands at 5 k-points): 1.8 min on 16 vCPUs (AMD EPYC).", "Our DFT code, r²SCAN single point with band energies (22 atoms, 75 k-points, bands at 4 k-points): 15 s on 16 vCPUs (Intel Xeon).", "Our DFT code, r²SCAN DFPT Γ-point phonons, permittivity and Born charges with their ground state (22 atoms, 36 k-points, further k-points of its own for the field's response): 92 s on 16 vCPUs (AMD EPYC).", "Our DFT code, r²SCAN DFPT Γ-point phonons with their ground state (22 atoms, 120 k-points): 3.4 min on 16 vCPUs (AMD EPYC).", "pydefect, finite-size charge corrections, 18 runs: 2 to 4 s each on 4 vCPUs, summing to 52 s.", "Our DFT code, r²SCAN single point with band energies (22 atoms, 75 k-points, bands at 13 k-points): 1.8 min on 4 vCPUs (Intel Xeon).", "Its runs, timed or not, include those on the perfect crystal, and any on an element, but not those behind its hull of competing phases."]}}